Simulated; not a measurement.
{"formula": "BaSrMgAs2", "space_group": "Cmc2_1", "property": "piezoelectric response", "method": {"name": "r²SCAN+rVV10, from the Berry phases and stresses of strained cells, the Born charges and the vibrations at Γ, at 0 K, with the response to a field in r²SCAN", "program": "dft", "known_error": "In our tests of r²SCAN on three crystals like wurtzite, d₃₃ was 2 to 20% from the measured one, and a soft crystal's coefficients, or those whose electrons' and atoms' parts largely cancel, can be much further off."}, "notes": ["The coefficients are the independent ones of one domain, in Voigt's notation, with x along a and y in the plane of a and b. e is for a held strain, and d for a free crystal. Both change sign in the inverted crystal.", "The remaining notes are on the crystal's structure and ground state.", "The gap in r²SCAN+rVV10 is typically 20 to 30% too narrow, by our tests."], "values": {"largest_longitudinal_e_C_per_m2": 0.61, "largest_longitudinal_d_pC_per_N": 19.7, "largest_shear_d_pC_per_N": 28.2, "size_of_hydrostatic_d_pC_per_N": 5.6, "largest_longitudinal_g_mV_m_per_N": 133, "largest_thickness_coupling_k2_percent": 5.2, "largest_shear_thickness_coupling_k2_percent": 9.6, "largest_clamped_film_e31f_C_per_m2": 0.8, "largest_harvesting_figure_GPa": 4.6, "e_C_per_m2": {"e15": 0.06, "e24": 0.29, "e31": -0.03, "e32": 0.46, "e33": -0.61}, "d_pC_per_N": {"d15": 1.7, "d24": 12.1, "d31": 0.5, "d32": 13.6, "d33": -19.7}, "elastic_constants_GPa": {"C11": 91.6, "C12": 30.0, "C13": 24.5, "C22": 74.6, "C23": 29.0, "C33": 51.3, "C44": 23.8, "C55": 33.6, "C66": 36.5}}, "structure": {"cell": {"a": 4.53, "b": 17.522, "c": 7.593}, "sites": [["Ba", "4a", 0, 0.2026, 0], ["Sr", "4a", 0, 0.0322, 0.3169], ["Mg", "4a", 0, 0.4079, 0.1643], ["As", "4a", 0, 0.1644, 0.5801], ["As", "4a", 0, 0.4435, 0.522]], "relaxed_in": "r²SCAN+rVV10", "starting_structure": "a calculated one, made by putting other elements into a structure from the Materials Project or the Crystallography Open Database and relaxing it with the learned potential PET-OMat"}, "ground_state": {"method": "r²SCAN+rVV10", "program": "dft", "energy_above_hull_meV_per_atom": 0, "magnetic_order": "none"}, "notes_on_the_results": {"notes": ["The longitudinal e is largest in size along c, at −0.61 C/m². Of that, −0.04 comes from the electrons with the atoms held, and −0.57 from the atoms' shifts, to which the vibration at 120 cm⁻¹ (63% As and 28% Ba, by kinetic energy) gives −0.35.", "A plate's most nearly longitudinal thickness vibration has a coupling k² of up to 5.2%, with the plate's normal along c. Along it, the static permittivity with the cell held is 14.7, and the stiffness against stretching is 51 GPa. A shear thickness vibration's k² is up to 9.6%, with the normal along (x, y, z) = (0.00, 0.50, 0.87). Its motion is along (x, y, z) = (0.00, 0.77, −0.64), with an e of 0.49 C/m² in size and a stiffness at zero field of 17.3 GPa. The static permittivity along that normal is 15.0.", "In a film that its substrate holds in the plane, the transverse coefficient e₃₁,f, which is the charge on its faces for a stretch in the plane, is up to 0.80 C/m² in size, with the film's normal along c. With that normal, e₃₁,f is +0.80 C/m² for a stretch along (x, y, z) = (0.00, 1.00, 0.00), against +0.26 for one across that. Of the +0.80, +0.02 comes from the electrons with the atoms held, and +0.78 from the atoms' shifts. The harvesting figure e₃₁,f²/ε is up to 4.6 GPa, with the normal along c, where the film's relative permittivity is 15.5.", "In size, the largest longitudinal d is 19.7 pC/N, along c. The largest voltage coefficient g of a plate with electrodes on its faces, which is d over the free crystal's permittivity, both along its normal, is 133 mV m/N, along c. The largest shear coefficient of any cut is 28.2 pC/N in size, with the field along (x, y, z) = (0.00, 0.54, 0.84), and the shear in a plane that contains the field. The hydrostatic coefficient, which is the polarisation that an equal pressure on all sides gives, is 5.6 pC/N in size. For a field along the polar axis, in whichever sense gives the larger result, the least of the three principal strain coefficients is −13.6 pC/N."]}, "run_times": {"this_property": ["r²SCAN+rVV10 finite-difference Γ-point phonons with their ground state (10 atoms, 80 k-points): 1.9 min on 16 vCPUs (AMD EPYC).", "r²SCAN DFPT permittivity and Born charges with their ground state (10 atoms, 80 k-points, 270-point k-mesh for the density and further k-points of its own for the field's response): 17 min on 4 vCPUs (AMD EPYC 7R43).", "r²SCAN+rVV10 single point with Berry-phase polarisation, 4 runs (10 atoms, 320 k-points): 2.2 to 5.0 min each on 4 vCPUs (Intel Xeon), summing to 14 min.", "r²SCAN+rVV10 single point with Berry-phase polarisation, 3 runs (10 atoms, 320 k-points): 54 to 96 s each on 16 vCPUs, summing to 3.8 min.", "Together these used 3.5 vCPU-hours."]}}